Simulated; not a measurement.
{"material": "amorphous Er₂Zr₂O₇ on GaN", "family": "amorphous insulators on GaN and silicon carbide", "design": {"channel": "GaN", "host": "Er", "guest": "Zr", "share": 0.5, "nitrogen": 0}, "what": "one cell of amorphous Er₂Zr₂O₇", "formula": "Er18Zr18O63", "method": "Quenched from the melt with the learned potential PET-MAD, which also gave the vibrations, and relaxed with its cell in r²SCAN (our DFT code). The gap with vibrations is from one snapshot, so its difference from the gap at rest is noisy. A gap is at Γ. It passes over one filled level for every 20 anions, and up to as many empty ones that are spread over fewer than ten atoms. The optical permittivity is from r²SCAN in VASP.", "check_against_measurements": {"summary": "Barriers for holes were compared with 18 photoemission values from three groups, mostly of simple oxides on GaN. A change of insulator within one group's values was 0.63 eV off, against 1.03 eV for predicting no change, but among the metal oxides alone it was hardly better than predicting no change. Barriers for electrons failed the same check (1.6 eV off, no better than no change), and oxynitrides, the interface's own dipole and the other properties are unchecked.", "properties": {"barrier for holes": {"bar": "missed, with an error in a change of 0.63 eV, where 0.5 was allowed and predicting no change gives 1.03", "least_change_taken_as_resolved": "0.65 eV"}}, "failed": {"barrier for electrons": "an error in a change of 1.63 eV, against a bar of 0.50 and 1.60 for predicting no change"}}, "known_limit": "Against 12 measured cases on GaN and SiC, ten of this method's conduction edges were within about 0.8 eV, as often high as low. MgO's was about 3 eV too low, and that of an oxide of Al and Ti 1.5 eV too high. So a change in the barrier for electrons between insulators was no better than predicting none. Where our DFT code holds a lanthanide's 4f shell in the core, it uses pslibrary's PAW files with an added f projector. That projector was set by agreement with VASP, so a repeat in VASP isn't wholly independent.", "caveats": ["The learned potential treated Er as Y. DFT has Er with its 4f shell in the core, so the edges leave out any 4f levels.", "By our own rule, a cell is partly crystallised if its cations' strongest Bragg peak is over half a perfect crystal's. Glassy ones have 0.15 to 0.4 of it, and some lie between.", "The hybrid's gaps of these glasses can miss those of real films by about 2 eV either way. Silica's is 9.9 eV against a measured 8.9 (Afanas'ev and Stesmans, 2000), and MgO's barriers on GaN are 2.3 eV for holes and 0.1 for electrons, against a measured 1.2 and 2.8 (Supardan and colleagues, 2019)."], "quench_ps": 13.8, "partly_crystallised": false, "density_g_cm3": 6.925, "optical_permittivity_zz": 4.116, "gap_ev": {"r2scan": 4.427, "hse06": 5.483, "dielectric_dependent_pbe0": 6.177, "dielectric_dependent_pbe0_with_vibrations": 5.906}, "cations": {"Er": {"anions_around": 6.778, "median_bond_angstrom": 2.285}, "Zr": {"anions_around": 5.944, "median_bond_angstrom": 2.102}}, "largest_force_left_ev_angstrom": 0.039, "structure_from_learned_potential": {"lattice_angstrom": [[11.187, 0.0, 0.0], [0.0, 11.187, 0.0], [0.0, 0.0, 11.187]], "sites_fractional": [["Er", 0.3077, 0.3193, 0.5345], ["Er", 0.0626, 0.8585, 0.0514], ["Er", 0.8909, 0.4289, 0.0186], ["Zr", 0.6083, 0.9567, 0.8426], ["Zr", 0.7964, 0.9772, 0.0798], ["O", 0.4238, 0.8974, 0.1963], ["O", 0.889, 0.8381, 0.1667], ["Er", 0.7355, 0.4962, 0.2869], ["O", 0.3241, 0.1227, 0.6311], ["O", 0.8806, 0.6623, 0.3867], ["O", 0.4383, 0.3746, 0.6992], ["O", 0.6991, 0.8448, 0.9771], ["O", 0.11, 0.6392, 0.6792], ["Er", 0.313, 0.9922, 0.8771], ["O", 0.1097, 0.0221, 0.8234], ["O", 0.4558, 0.863, 0.9222], ["O", 0.3633, 0.6571, 0.1839], ["O", 0.138, 0.7168, 0.4103], ["Zr", 0.35, 0.3533, 0.8562], ["O", 0.3279, 0.9759, 0.3956], ["Zr", 0.5147, 0.2538, 0.3308], ["O", 0.9123, 0.4993, 0.2074], ["Er", 0.2573, 0.8044, 0.2841], ["O", 0.1177, 0.9772, 0.579], ["Zr", 0.2825, 0.3587, 0.2045], ["O", 0.4911, 0.9127, 0.5786], ["Zr", 0.8107, 0.823, 0.3322], ["Zr", 0.7962, 0.7341, 0.8415], ["O", 0.1802, 0.2175, 0.1441], ["O", 0.2172, 0.9981, 0.0468], ["O", 0.0428, 0.4972, 0.4656], ["O", 0.5843, 0.0973, 0.4192], ["O", 0.6975, 0.2737, 0.6498], ["O", 0.6997, 0.0392, 0.7109], ["O", 0.6918, 0.4369, 0.0969], ["Zr", 0.1338, 0.1572, 0.6991], ["Zr", 0.4575, 0.5853, 0.3282], ["O", 0.9616, 0.1876, 0.6745], ["O", 0.1615, 0.4825, 0.2199], ["O", 0.7923, 0.4637, 0.5055], ["Zr", 0.628, 0.489, 0.921], ["O", 0.1837, 0.3453, 0.7054], ["O", 0.3203, 0.4903, 0.436], ["O", 0.2757, 0.8563, 0.7193], ["Er", 0.6356, 0.2427, 0.0577], ["Er", 0.2144, 0.5869, 0.0452], ["Zr", 0.0989, 0.1512, 0.9965], ["O", 0.5061, 0.6186, 0.9568], ["Er", 0.5286, 0.7638, 0.091], ["O", 0.3969, 0.7386, 0.4203], ["O", 0.6424, 0.7912, 0.7468], ["Er", 0.9556, 0.3208, 0.5287], ["O", 0.8918, 0.9603, 0.4087], ["O", 0.686, 0.3043, 0.3126], ["O", 0.6436, 0.5396, 0.7383], ["O", 0.9415, 0.8228, 0.8934], ["O", 0.4804, 0.1708, 0.1686], ["Zr", 0.3135, 0.9576, 0.5713], ["Zr", 0.0534, 0.0532, 0.4196], ["Zr", 0.568, 0.733, 0.5894], ["O", 0.5026, 0.3024, 0.5047], ["O", 0.4161, 0.6654, 0.6511], ["O", 0.1132, 0.7104, 0.1715], ["O", 0.7043, 0.079, 0.9457], ["O", 0.7785, 0.1406, 0.1538], ["Er", 0.808, 0.1901, 0.796], ["Zr", 0.0406, 0.5924, 0.3001], ["Er", 0.3067, 0.0698, 0.2102], ["O", 0.1284, 0.9789, 0.2794], ["O", 0.324, 0.2363, 0.3429], ["O", 0.5128, 0.3449, 0.9317], ["O", 0.1319, 0.2085, 0.5124], ["O", 0.9445, 0.4566, 0.6884], ["O", 0.6687, 0.8039, 0.4512], ["O", 0.9371, 0.1915, 0.3874], ["O", 0.8835, 0.7271, 0.6784], ["O", 0.0483, 0.5263, 0.9483], ["O", 0.7928, 0.5856, 0.9321], ["Er", 0.2541, 0.6341, 0.5385], ["Er", 0.5531, 0.1344, 0.6248], ["Er", 0.3706, 0.7039, 0.8313], ["Zr", 0.0951, 0.4906, 0.7822], ["O", 0.4613, 0.4171, 0.2526], ["O", 0.6906, 0.935, 0.2413], ["O", 0.9649, 0.0335, 0.0362], ["O", 0.197, 0.7611, 0.928], ["O", 0.3032, 0.4046, 0.0363], ["O", 0.2466, 0.1956, 0.8747], ["Er", 0.7673, 0.1201, 0.3401], ["Er", 0.0732, 0.8324, 0.7452], ["O", 0.6104, 0.6544, 0.2452], ["Er", 0.5258, 0.9161, 0.3671], ["O", 0.2738, 0.5247, 0.8439], ["Zr", 0.6114, 0.4261, 0.6058], ["Zr", 0.9127, 0.5883, 0.5642], ["O", 0.7501, 0.3352, 0.9069], ["O", 0.4799, 0.0757, 0.8087], ["O", 0.5751, 0.5661, 0.482], ["O", 0.9913, 0.2723, 0.9267]]}, "structure_after_r2scan": {"lattice_angstrom": [[11.195, -0.533, -0.147], [-0.533, 11.124, -0.032], [-0.147, -0.032, 10.926]], "sites_fractional": [["Er", 0.3216, 0.3072, 0.5296], ["Er", 0.0605, 0.8636, 0.0666], ["Er", 0.8728, 0.4467, 0.0399], ["Zr", 0.6176, 0.9583, 0.8261], ["Zr", 0.8008, 0.9752, 0.0736], ["O", 0.4152, 0.9058, 0.1884], ["O", 0.8827, 0.8365, 0.1651], ["Er", 0.7297, 0.4958, 0.3041], ["O", 0.3264, 0.1145, 0.6433], ["O", 0.8829, 0.6669, 0.3932], ["O", 0.4253, 0.3986, 0.6967], ["O", 0.692, 0.8439, 0.9683], ["O", 0.0931, 0.6156, 0.6883], ["Er", 0.3287, 0.0127, 0.865], ["O", 0.1132, 0.0174, 0.8192], ["O", 0.4546, 0.8733, 0.9171], ["O", 0.3644, 0.6576, 0.1895], ["O", 0.1598, 0.7131, 0.4259], ["Zr", 0.3547, 0.3714, 0.8652], ["O", 0.3326, 0.9767, 0.3922], ["Zr", 0.5326, 0.2591, 0.3243], ["O", 0.9007, 0.4924, 0.2291], ["Er", 0.2679, 0.8005, 0.2863], ["O", 0.1115, 0.9667, 0.5683], ["Zr", 0.2818, 0.372, 0.2222], ["O", 0.4815, 0.9288, 0.5952], ["Zr", 0.7843, 0.8055, 0.3219], ["Zr", 0.7829, 0.7262, 0.8428], ["O", 0.1883, 0.2217, 0.1423], ["O", 0.2245, 0.0115, 0.0318], ["O", 0.0422, 0.5019, 0.4668], ["O", 0.5922, 0.1044, 0.4189], ["O", 0.6786, 0.29, 0.6814], ["O", 0.7016, 0.0507, 0.6899], ["O", 0.6815, 0.423, 0.1091], ["Zr", 0.1228, 0.1485, 0.6929], ["Zr", 0.4658, 0.5944, 0.3328], ["O", 0.9563, 0.1641, 0.6321], ["O", 0.1471, 0.48, 0.2206], ["O", 0.7582, 0.4879, 0.5186], ["Zr", 0.6135, 0.5106, 0.9618], ["O", 0.1703, 0.3525, 0.6579], ["O", 0.3104, 0.4742, 0.4163], ["O", 0.2685, 0.8621, 0.7314], ["Er", 0.6357, 0.2188, 0.0182], ["Er", 0.2039, 0.5819, 0.0491], ["Zr", 0.1131, 0.1487, 0.9852], ["O", 0.4913, 0.6295, 0.9651], ["Er", 0.5267, 0.7903, 0.0901], ["O", 0.4164, 0.7513, 0.4178], ["O", 0.644, 0.7939, 0.737], ["Er", 0.0067, 0.3104, 0.5071], ["O", 0.8778, 0.96, 0.3899], ["O", 0.7105, 0.3056, 0.3354], ["O", 0.6563, 0.5495, 0.777], ["O", 0.9354, 0.8232, 0.9043], ["O", 0.4924, 0.1695, 0.1633], ["Zr", 0.2984, 0.9506, 0.5695], ["Zr", 0.0487, 0.0379, 0.4023], ["Zr", 0.5436, 0.7493, 0.5828], ["O", 0.512, 0.303, 0.5089], ["O", 0.3865, 0.6741, 0.6534], ["O", 0.1139, 0.7103, 0.1742], ["O", 0.7373, 0.0724, 0.9242], ["O", 0.7605, 0.1311, 0.1501], ["Er", 0.8219, 0.205, 0.7713], ["Zr", 0.0377, 0.5975, 0.3047], ["Er", 0.3108, 0.0751, 0.2072], ["O", 0.131, 0.961, 0.2637], ["O", 0.339, 0.235, 0.3368], ["O", 0.5201, 0.3512, 0.9271], ["O", 0.1495, 0.1893, 0.4949], ["O", 0.9308, 0.4181, 0.6739], ["O", 0.6584, 0.8241, 0.4538], ["O", 0.9599, 0.1884, 0.3594], ["O", 0.8855, 0.7127, 0.6911], ["O", 0.0405, 0.4981, 0.9568], ["O", 0.7876, 0.6003, 0.9726], ["Er", 0.2317, 0.5928, 0.5483], ["Er", 0.552, 0.1386, 0.6226], ["Er", 0.3496, 0.7128, 0.8358], ["Zr", 0.0775, 0.4491, 0.7872], ["O", 0.4872, 0.427, 0.2667], ["O", 0.6692, 0.912, 0.2183], ["O", 0.9757, 0.0417, 0.0451], ["O", 0.1796, 0.7524, 0.9324], ["O", 0.3164, 0.4215, 0.0524], ["O", 0.2655, 0.2072, 0.8659], ["Er", 0.7759, 0.1263, 0.3394], ["Er", 0.0713, 0.8114, 0.7655], ["O", 0.6289, 0.6607, 0.2536], ["Er", 0.5244, 0.9287, 0.3631], ["O", 0.2562, 0.5206, 0.8492], ["Zr", 0.6068, 0.4389, 0.6302], ["Zr", 0.9104, 0.5773, 0.5746], ["O", 0.7834, 0.316, 0.9251], ["O", 0.5098, 0.0979, 0.8317], ["O", 0.5538, 0.58, 0.504], ["O", 0.0381, 0.2541, 0.8499]]}, "run_times": ["r²SCAN and HSE06 on the channel's crystal in our DFT code (4 atoms): 11 s on 16 vCPUs (Intel Xeon).", "melt, quench and vibrations of the glass with PET-MAD, 6 runs (99 atoms): 2,040 to 2,109 s each on 4 vCPUs (AMD EPYC).", "r²SCAN relaxation of the glass in our DFT code, 6 runs (99 atoms): 225 to 814 s each on 16 vCPUs (AMD EPYC, Intel Xeon).", "levels of the glass in our DFT code, once with HSE06 and twice with dielectric-dependent PBE0, 6 runs (99 atoms): 215 to 430 s each on 16 vCPUs (AMD EPYC, Intel Xeon).", "melt and quench of the insulator on the channel with PET-MAD, 10 runs (276 atoms): 1,455 to 6,956 s each on 16 vCPUs (AMD EPYC).", "r²SCAN relaxation of the stack in our DFT code, 10 runs (366 atoms): 337 to 1,085 s each on 16 vCPUs (AMD EPYC, Intel Xeon)."]}